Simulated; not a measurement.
{"formula": "C15H15FN4O2S2", "space_group": "P-1", "property": "relaxed structure and formation energy", "method": {"name": "r²SCAN+rVV10", "program": "dft", "known_error": "On molecular and organic crystals with hydrogen in our tests, none with a Hubbard U, it put 14 formation energies 0.1 eV per atom below their measured enthalpies, and made volumes 5% too small, on average. Its competing phases and elements may have used any of our builds. Put on one zero, their energies agreed within 0.13 meV per atom in nine of ten, but about one magnetic run in fifty ended in another state."}, "notes": ["The hull is built from a list of measured and predicted phases of these elements, in the same method. Most of those were relaxed by a learned potential and then loosely by DFT, which in a few left the potential's cell as it was.", "The formation energy leaves out zero-point energy, which matters with so much hydrogen.", "The cohesive energy is relative to free atoms, and not to free molecules.", "An organic compound can lie far above the hull and still keep, since its bonds change only over high barriers.", "The groups are judged by their atoms' distances, and leave out bonds to metals.", "A label such as C1 counts that element's sites, in the structure's order.", "The formation energy is relative to graphite, H₂ molecules, O₂ molecules, N₂ molecules, orthorhombic S₈ and F₂ molecules.", "Our list of phases has no other structure of this formula, so none was compared.", "In a crystal of molecules, the gap in r²SCAN+rVV10 was typically 35 to 45% narrower than by G₀W₀ in our tests."], "structure": {"cell": {"a": 7.344, "b": 7.65, "c": 15.44, "alpha": 79.59, "beta": 84.56, "gamma": 68}, "sites": [["C", "2i", 0.0359, 0.2681, 0.3418], ["C", "2i", 0.1574, 0.7008, 0.0517], ["C", "2i", 0.1848, 0.6269, 0.533], ["C", "2i", 0.2163, 0.7138, 0.9635], ["C", "2i", 0.1827, 0.5215, 0.0987], ["C", "2i", 0.2935, 0.5572, 0.9199], ["C", "2i", 0.2693, 0.801, 0.6304], ["C", "2i", 0.2609, 0.7392, 0.4568], ["C", "2i", 0.2606, 0.3597, 0.0569], ["C", "2i", 0.2806, 0.2526, 0.723], ["C", "2i", 0.3129, 0.3797, 0.967], ["C", "2i", 0.296, 0.1654, 0.1037], ["C", "2i", 0.3029, 0.1327, 0.2053], ["C", "2i", 0.3364, 0.9082, 0.5496], ["C", "2i", 0.4433, 0.7724, 0.2387], ["H", "2i", 0.0606, 0.6012, 0.5126], ["H", "2i", 0.0947, 0.829, 0.0814], ["H", "2i", 0.1313, 0.3144, 0.7005], ["H", "2i", 0.1395, 0.8675, 0.4286], ["H", "2i", 0.1381, 0.5087, 0.1679], ["H", "2i", 0.2117, 0.895, 0.6796], ["H", "2i", 0.2154, 0.0399, 0.524], ["H", "2i", 0.3352, 0.5751, 0.8507], ["H", "2i", 0.3006, 0.4892, 0.5546], ["H", "2i", 0.3249, 0.6496, 0.4061], ["H", "2i", 0.3741, 0.2528, 0.936], ["H", "2i", 0.3421, 0.2381, 0.2307], ["H", "2i", 0.3171, 0.7477, 0.2215], ["H", "2i", 0.3929, 0.6768, 0.6587], ["H", "2i", 0.4546, 0.9465, 0.5677], ["O", "2i", 0.324, 0.0294, 0.067], ["O", "2i", 0.4107, 0.793, 0.4822], ["N", "2i", 0.1218, 0.7322, 0.6077], ["N", "2i", 0.3752, 0.0662, 0.7393], ["N", "2i", 0.3861, 0.3587, 0.7351], ["N", "2i", 0.4461, 0.9478, 0.237], ["S", "2i", 0.0575, 0.1571, 0.2459], ["S", "2i", 0.1947, 0.3638, 0.3617], ["F", "2i", 0.1975, 0.886, 0.9178]], "relaxed_in": "r²SCAN+rVV10", "before_relaxation": {"source": "a measured one from the Crystallography Open Database", "space_group": "P-1", "cell": {"a": 7.508, "b": 7.605, "c": 16.271, "alpha": 79.23, "beta": 81.42, "gamma": 68.91}, "sites": [["C", "2i", 0.0408, 0.2738, 0.3414], ["C", "2i", 0.1743, 0.6937, 0.0552], ["C", "2i", 0.1861, 0.6205, 0.5383], ["C", "2i", 0.1993, 0.7036, 0.9703], ["C", "2i", 0.2116, 0.5175, 0.1036], ["C", "2i", 0.2545, 0.5491, 0.9305], ["C", "2i", 0.2628, 0.7958, 0.6315], ["C", "2i", 0.2647, 0.734, 0.4668], ["C", "2i", 0.2696, 0.3551, 0.0655], ["C", "2i", 0.2832, 0.2391, 0.7286], ["C", "2i", 0.2884, 0.3736, 0.9788], ["C", "2i", 0.3135, 0.1619, 0.1139], ["C", "2i", 0.3158, 0.1357, 0.2096], ["C", "2i", 0.3357, 0.9013, 0.5545], ["C", "2i", 0.4544, 0.7776, 0.2436], ["H", "2i", 0.0806, 0.5951, 0.5211], ["H", "2i", 0.1328, 0.8038, 0.0801], ["H", "2i", 0.1575, 0.2901, 0.7142], ["H", "2i", 0.1616, 0.8478, 0.4469], ["H", "2i", 0.1978, 0.5076, 0.1619], ["H", "2i", 0.2064, 0.8798, 0.6737], ["H", "2i", 0.2319, 0.0149, 0.5349], ["H", "2i", 0.2692, 0.5612, 0.8722], ["H", "2i", 0.2849, 0.4994, 0.5541], ["H", "2i", 0.3158, 0.6594, 0.421], ["H", "2i", 0.3245, 0.2655, 0.9527], ["H", "2i", 0.3484, 0.2385, 0.2249], ["H", "2i", 0.3507, 0.7482, 0.2331], ["H", "2i", 0.3687, 0.6892, 0.6546], ["H", "2i", 0.4352, 0.941, 0.5686], ["O", "2i", 0.348, 0.0212, 0.0813], ["O", "2i", 0.4104, 0.7873, 0.4893], ["N", "2i", 0.1187, 0.7256, 0.611], ["N", "2i", 0.373, 0.0543, 0.7428], ["N", "2i", 0.3812, 0.3496, 0.7357], ["N", "2i", 0.4543, 0.9539, 0.2395], ["S", "2i", 0.074, 0.1556, 0.2517], ["S", "2i", 0.1923, 0.3727, 0.359], ["F", "2i", 0.1666, 0.8755, 0.9224]]}}, "values": {"formation_energy_eV_per_atom": -0.126, "energy_above_hull_meV_per_atom": 295, "cohesive_energy_eV_per_atom": 4.81, "band_gap_eV": 2.81, "gap_is_direct": false, "least_direct_gap_eV": 2.84, "density_g_per_cm3": 1.54, "volume_Å3_per_atom": 10.14, "magnetic_order": "none", "covalent_groups_of_non_metals_per_formula_unit": {"C15H15FN4O2S2": 1}, "dimensions_of_bonding": 0, "is_polar": false, "nearest_neighbours_Å": {"C–H": 1.08, "C–O": 1.22, "C–N": 1.32, "C–F": 1.34, "C–C": 1.38, "C–S": 1.67}, "neighbours": {"C1": "1 N at 1.33 Å and 2 S at 1.67 and 1.80 Å", "C2, C5, C6 and C11": "1 H at 1.08 to 1.09 Å and 2 C at 1.38 to 1.40 Å (C–C–C 118 to 120°)", "C3 and C7": "2 H at 1.09 to 1.10 Å (108 to 109° apart), 1 N at 1.46 Å and 1 C at 1.51 to 1.52 Å (N–C–C 111°)", "C4": "1 F at 1.34 Å and 2 C at 1.39 Å", "C8 and C14": "2 H at 1.09 to 1.10 Å (109° apart), 1 O at 1.42 Å and 1 C at 1.51 to 1.52 Å (O–C–C 111 to 112°)", "C9": "3 C (2 at 1.40 and 1 at 1.47 Å)", "C10 and C15": "1 H at 1.08 Å and 2 N at 1.32 to 1.36 Å (N–C–N 110 to 115°)", "C12": "1 O at 1.22 Å and 2 C at 1.47 and 1.55 Å", "C13": "1 H at 1.09 Å, 1 N at 1.44 Å, 1 C at 1.55 Å (N–C–C 111°) and 1 S at 1.80 Å", "H1, H2, H3, H4, H5, H6, H7, H8, H9, H10, H11, H12, H13, H14 and H15": "1 C at 1.08 to 1.10 Å", "O1": "1 C at 1.22 Å", "O2": "2 C at 1.42 Å (110° apart)", "N1": "3 C (1 at 1.33 and 2 at 1.46 Å)", "N2": "1 C at 1.32 Å and 1 N at 1.36 Å (C–N–N 102°)", "N3": "2 C at 1.32 and 1.36 Å (103° apart)", "N4": "2 C at 1.34 and 1.44 Å and 1 N at 1.36 Å", "S1": "2 C at 1.80 Å (102° apart)", "S2": "1 C at 1.67 Å", "F": "1 C at 1.34 Å"}, "lowest_mixture_of_other_formulas": [{"formula": "C", "share_of_atoms": 0.372}, {"formula": "NH4F", "space_group": "P-43m", "share_of_atoms": 0.154, "formation_energy_eV_per_atom": -0.962, "structure_is_from": "our own calculations"}, {"formula": "(NH4)2S", "space_group": "Fm-3m", "share_of_atoms": 0.141, "formation_energy_eV_per_atom": -0.377, "structure_is_from": "OQMD"}, {"formula": "NH4CH2O2N", "space_group": "Ibam", "share_of_atoms": 0.141, "formation_energy_eV_per_atom": -0.731, "structure_is_from": "the Materials Project"}, {"formula": "(NH4)2S5", "space_group": "P2_1/c", "share_of_atoms": 0.096, "formation_energy_eV_per_atom": -0.3, "structure_is_from": "the Materials Project"}, {"formula": "(NH4)2SO4", "space_group": "Pna2_1", "share_of_atoms": 0.096, "formation_energy_eV_per_atom": -0.92, "structure_is_from": "the Materials Project"}], "energy_above_that_mixture_meV_per_atom": 295}, "measured": ["Measured at an unlisted temperature: a = 7.508 Å, b = 7.605 Å, c = 16.271 Å, α = 79.23°, β = 81.42° and γ = 68.91° (Acta Crystallographica E, 2004; COD 2204564). The relaxed volume is 6.8% smaller. In the measured cell, the relaxed fractional coordinates put the farthest atom 0.59 Å from its measured place. One C atom's 2 nearest C in the measured crystal lie at a mean of 1.35 Å, and in the relaxed one the same atoms lie at a mean of 1.39 Å. Either the calculation or the measurement may be at fault, since published coordinates are often much less sure than the cell."], "notes_on_the_results": {"notes": ["DFT reaches this structure both by itself and after a learned potential has taken the relaxation's first steps. No distortion of lower symmetry was looked for, except any that an order of spins or orbitals brings, so the crystal may be unstable against one.", "Its volume ends 7% smaller than in the measured structure from which it began. The calculation leaves out thermal and zero-point expansion.", "The strongest bonds, judged by their lengths, form separate C₁₅H₁₅O₂N₄S₂F groups, and the shortest contact between those is H–H at 2.16 Å. Between atoms other than H it is O–F at 3.08 Å.", "The NH₄F in the mixture lies 11 meV per atom below a measured form, which is in space group P6_3mc (COD 2107259).", "No moments survive from a start with parallel spins.", "The band gap is indirect, from the zone-boundary point k = (0, 0.5, 0) to the zone-boundary point k = (0.5, 0.5, 0). The least direct gap lies at the zone-boundary point k = (0.5, 0.5, 0.5). Here k is in the reciprocal axes of the conventional cell."]}, "run_times": {"relaxation_and_ground_state": ["The learned potential PET-MAD, first guess at the structure, which DFT may not use (78 atoms): 54 s on 4 vCPUs (AMD EPYC).", "r²SCAN+rVV10 single point, 2 runs (78 atoms, 12 k-points, spin-polarised): 14 to 25 s each on 16 vCPUs (Intel Xeon).", "r²SCAN+rVV10 relaxation, 5 runs (78 atoms): from 10 s (18 k-points, 2 steps) to 70 s (12 k-points, 17 steps) on 16 vCPUs, summing to 3.2 min.", "r²SCAN+rVV10 single point with band energies, 2 runs (78 atoms, 18 k-points): 20 s (bands at 56 k-points) and 27 s (bands at 60 k-points) on 16 vCPUs (AMD EPYC).", "Together these used 79 vCPU-minutes."]}}